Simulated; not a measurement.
{"property": "hyperfine couplings of a paramagnetic defect, as ESR and ENDOR would see them", "host": "polar orthorhombic HfO₂", "formula": "HfO2", "defect": "Mg on a site of Hf next to Mg on a site of Hf", "symbol": "Mg_Hf–Mg_Hf", "charge": -1, "spin_S": "1/2", "method": "Every coupling is calculated by DFT, and not measured, in the plane-wave PAW program VASP 6.6.1 (a patched build), with the tensors as in Szász, Hornos, Marsman and Gali (Phys. Rev. B 88, 075202). Each is under its method's name: the screened hybrid HSE06; DD-PBE0, an unscreened hybrid with a share of 1/ε∞ = 0.212 of exact exchange (with ε∞ from r²SCAN in our DFT code); the meta-GGA r²SCAN; or the GGA PBEsol. With less exact exchange a trapped carrier tends to spread further. The cell has 144 sites, on r²SCAN's lattice from our DFT code, with the Γ point alone, a cutoff of 405 eV and the PAW files Hf_sv, Mg_pv and O. The starting structure and the spin came from an earlier search over sites, shapes and spins, in r²SCAN and HSE06 in our DFT code. HSE06 relaxed it at that spin, aiming at forces under 0.05 eV/Å. Each method was then made self-consistent at that one structure and spin, from HSE06's orbitals. The contact term includes VASP's perturbative term for the core's polarisation at O, which VASP finds with a GGA's potential in every method. It leaves out the frozen core's polarisation at Hf and Mg. No quadrupole coupling is given for Hf, as the field gradient there depends too much on the PAW file or on spin–orbit coupling. The calculation is scalar-relativistic, with no spin–orbit coupling, and so has no g shift and no orbital term. It has no vibrations either. Nuclear spins, moments and abundances are from EasySpin's table, after Stone (IAEA INDC(NDS)-0658 and 0650).", "lab_check": "For nuclei other than transition-metal guests' own, the method passed its check against 73 measured couplings of 45 centres: HSE06's median error in a coupling's size was 7%, with 65 within 30%. DD-PBE0's was 7%, r²SCAN's 10% and PBEsol's 19%. HSE06's median error in 16 measured quadrupole couplings' sizes was 8%, and 58 of 71 centres had the point group of their source's model. Signs weren't checked, and many of the measured values were read from abstracts or from others' tables. Another 8 measured centres have no finished calculation.", "known_error": "In tests in HSE06 on a few centres, the largest coupling of the atom with the most spin changed by up to 7% in a cell twice as large (5 centres, in SiC, AlN, Si₃N₄ and HfO₂), by up to 3% with a higher cutoff and finer grids (9 centres), and by under 1% when relaxed further (10). In the first two of those tests, weaker couplings changed by up to 11% and 6%. All of those were at the Γ point. For five more centres in smaller cells of InGaZnO₄, In₂O₃ and ZnO, three of them at a mean-value point, the higher cutoff and finer grids changed none by over 4%. In narrower gaps the spin reaches further, and the errors are larger: for Se⁺ in Si, in PBEsol, 512 sites on a mesh changed the nearest Si's coupling by about 20%, and a weaker one by over a factor of two. Each PAW file was tested on a few small radicals or free ions, against all-electron X2C in PySCF in the same functional, with the coupling's operator by our own code. Each isotope below has VASP's error in a for the worst test with s-like spin, and for the worst with pure p or d spin, whose a comes from polarisation alone, where there was such a test. Those errors are percentages of the all-electron HSE06 value, and a positive one lies on the side away from zero. With p or d spin, much of r²SCAN's and PBEsol's difference from HSE06 in a is this error in the core's treatment, so b and the atoms' spins compare the functionals more fairly. The field gradients weren't tested in that way. Quadrupole couplings of B, Zn, Ga, Ge and In may be somewhat off. Searching 61 defects again, with three times the random moves, found a lower state at 7 of their 183 stable charges (4%).", "definitions": "Couplings are for H = S·A·I, with the state's whole spin S, and include the sign of the isotope's magnetic moment. The isotropic part a is the contact term. The axial part b is half of the dipolar principal value of largest size, so an axial tensor has a + 2b along its axis and a − b across it. At g = 2, 28.0 MHz splits a line by 1 mT. Vzz is the electric field gradient's principal value of largest size, and η is |Vxx − Vyy|/|Vzz|. In the methods other than HSE06, b and Vzz are from the principal values whose axes lie nearest to HSE06's. An atom's spin is the net spin, in electrons, of all the space that is nearer to it than to any other atom, so a vacancy's is shared among its neighbours. The parts by angular momentum are those within its PAW sphere, which misses much of a diffuse orbital and can take in some of a neighbour's. Places are in Å from the defect's middle. They and the axes are in the Cartesian frame of the primitive cell below. A small v is a vacancy.", "notes": ["In the search this charge was never the lowest, at any Fermi level in the gap, so it would be seen only out of equilibrium, as after light or irradiation.", "In the search for starts this host's cell held electrons even around isovalent Zr, so a weakly held electron may be partly the host's own."], "structure_in_HSE06": {"in_words": "One Mg lies on a 7-fold site of Hf, with 7 O at 2.05 to 2.65 Å. One Mg lies 0.38 Å from a 7-fold site of Hf, with 7 O at 1.95 to 2.35 Å. Those two atoms are 4.16 Å apart. Of the host's other atoms, these have drawn together: O–O from 2.72 to 1.33 Å. Of the host's other atoms, these have drawn apart: Hf–O from 2.14 to 3.28 Å.", "atoms_as_element_x_y_z_spin": ["Mg -1.40 1.54 -0.03 0.01", "Mg 1.40 -1.54 0.03 0.00", "O 2.84 -2.30 1.09 0.00", "O 0.15 -2.70 1.10 0.00", "O -2.50 2.85 1.10 0.00", "O 1.32 0.21 -1.04 0.50", "O 0.18 2.40 1.01 0.00", "O -2.88 0.39 -0.96 0.00", "O -1.79 0.41 1.70 0.00", "O 0.28 -2.56 -1.50 0.02", "O 0.86 -0.31 1.75 0.00", "O -2.32 2.87 -1.49 0.00", "O 0.02 -0.03 -0.92 0.42", "O 3.01 -2.28 -1.51 0.01", "O 0.46 2.56 -1.62 0.01"]}, "spin_on_all_atoms_by_element": {"HSE06": {"Hf": 0.0, "Mg": 0.01, "O": 0.99}, "DD-PBE0": {"Hf": 0.0, "Mg": 0.01, "O": 0.99}, "r²SCAN": {"Hf": -0.01, "Mg": 0.01, "O": 1.0}, "PBEsol": {"Hf": 0.0, "Mg": 0.01, "O": 0.99}}, "isotopes": {"²⁵Mg": {"I": "5/2", "γ/2π_MHz/T": -2.608, "Q_barn": 0.199, "natural_abundance_percent": 10.0, "tests_on_radicals": {"with s-like spin": {"all_electron_a_in_HSE06_MHz": -177, "VASP's_error_percent": {"HSE06": 0, "r²SCAN": -6, "PBEsol": 0}}, "VASP's_error_in_b_in_HSE06_percent": 1}}, "¹⁷O": {"I": "5/2", "γ/2π_MHz/T": -5.774, "Q_barn": -0.0256, "natural_abundance_percent": 0.038, "tests_on_radicals": {"with s-like spin": {"all_electron_a_in_HSE06_MHz": -275, "VASP's_error_percent": {"HSE06": 3, "r²SCAN": 15, "PBEsol": 6}}, "with pure p spin": {"all_electron_a_in_HSE06_MHz": -58.8, "VASP's_error_percent": {"HSE06": 5, "r²SCAN": 69, "PBEsol": 19}}, "VASP's_error_in_b_in_HSE06_percent": 2}}, "¹⁷⁷Hf": {"I": "7/2", "γ/2π_MHz/T": 1.728, "Q_barn": 3.37, "natural_abundance_percent": 18.6, "tests_on_radicals": {"with pure d spin": "none", "with s-like spin": {"all_electron_a_in_HSE06_MHz": 511, "VASP's_error_percent": {"HSE06": 10, "r²SCAN": 10, "PBEsol": 12}}, "VASP's_error_in_b_in_HSE06_percent": -7}}}, "about_the_shells": "No symmetry was imposed on the runs. The approximate point group has those of the crystal's operations that keep the nearby atoms within 0.07 Å (0.2 Å in a flexible network, if its bonds match), and the main spins and their couplings within 15%, in HSE06 or on a mesh if one was run. Spins and tensors are averaged over it, since the supercell and its k-point often have less symmetry than the defect. Where they split like nuclei by more than that, the group found is too low. A shell is the nuclei of one element that lie about as far from the defect's middle and whose principal values match within about 5% of the largest, by symmetry or by chance. Its values are their mean, and its place, neighbours and axis are those of one of them. Only the defect's own atoms, those with the most spin and the most strongly coupled are given, and none that lies nearly as close to the defect's image in the next cell. The values are for one frozen structure, whose spin can be gathered on fewer atoms than ESR finds. A real centre that hops or tunnels between like distortions shows their average, and one on another of the host's sites may differ.", "approximate_point_group": "C1", "shells": [{"nucleus": "²⁵Mg", "count": 1, "role": "the defect's own", "place_Å": "-1.40 1.54 -0.03", "from_the_nearest_atom_with_the_most_spin_Å": 3.19, "neighbours": "6 O at 2.05 to 2.30 Å", "spin_on_each_atom": {"HSE06": 0.009, "DD-PBE0": 0.009, "r²SCAN": 0.008, "PBEsol": 0.009}, "spin_in_its_sphere_in_HSE06": {"p": 0.001, "d": 0.001}, "isotropic_a_MHz": {"HSE06": -0.99, "DD-PBE0": -0.97, "r²SCAN": -0.64, "PBEsol": -0.91}, "axial_b_MHz": {"HSE06": -0.53, "DD-PBE0": -0.53, "r²SCAN": -0.5, "PBEsol": -0.47}, "principal_values_in_HSE06_MHz": [-2.05, -0.47, -0.45], "axis_of_b_in_HSE06": "0.69 -0.60 -0.40", "quadrupole_coupling_eQVzz/h_MHz": {"HSE06": -7.82, "DD-PBE0": -7.76, "r²SCAN": -7.57, "PBEsol": -6.95}, "η_in_HSE06": 0.58}, {"nucleus": "²⁵Mg", "count": 1, "role": "the defect's own", "place_Å": "1.40 -1.54 0.03", "from_the_nearest_atom_with_the_most_spin_Å": 2.06, "neighbours": "7 O at 1.95 to 2.35 Å", "spin_on_each_atom": {"HSE06": -0.002, "DD-PBE0": -0.002, "r²SCAN": -0.002, "PBEsol": 0.0}, "spin_in_its_sphere_in_HSE06": {"p": -0.001}, "isotropic_a_MHz": {"HSE06": 1.0, "DD-PBE0": 0.92, "r²SCAN": 0.92, "PBEsol": 0.68}, "axial_b_MHz": {"HSE06": -0.3, "DD-PBE0": -0.3, "r²SCAN": -0.28, "PBEsol": -0.3}, "principal_values_in_HSE06_MHz": [1.35, 1.24, 0.41], "axis_of_b_in_HSE06": "-0.19 0.75 -0.63", "quadrupole_coupling_eQVzz/h_MHz": {"HSE06": 5.87, "DD-PBE0": 5.84, "r²SCAN": 6.18, "PBEsol": 5.81}, "η_in_HSE06": 0.99}, {"nucleus": "¹⁷O", "count": 1, "role": "the one with the most spin in HSE06", "place_Å": "1.32 0.21 -1.04", "neighbours": "1 O at 1.33 Å, 1 Mg at 2.06 Å and 1 Hf at 2.30 Å", "spin_on_each_atom": {"HSE06": 0.499, "DD-PBE0": 0.493, "r²SCAN": 0.46, "PBEsol": 0.412}, "spin_in_its_sphere_in_HSE06": {"s": 0.009, "p": 0.416}, "isotropic_a_MHz": {"HSE06": -44.5, "DD-PBE0": -40.1, "r²SCAN": -62.9, "PBEsol": -18.2}, "core's_part_of_a_in_HSE06_MHz": 72.5, "axial_b_MHz": {"HSE06": -87.6, "DD-PBE0": -86.4, "r²SCAN": -81.1, "PBEsol": -70.1}, "principal_values_in_HSE06_MHz": [-220, 44.4, 41.8], "axis_of_b_in_HSE06": "-0.08 0.79 0.60", "quadrupole_coupling_eQVzz/h_MHz": {"HSE06": 13.8, "DD-PBE0": 13.7, "r²SCAN": 13.3, "PBEsol": 11.9}, "η_in_HSE06": 0.96}, {"nucleus": "¹⁷O", "count": 1, "place_Å": "0.02 -0.03 -0.92", "from_the_nearest_atom_with_the_most_spin_Å": 1.33, "neighbours": "1 O at 1.33 Å, 2 Mg at 2.25 to 2.30 Å and 1 Hf at 2.50 Å", "spin_on_each_atom": {"HSE06": 0.424, "DD-PBE0": 0.42, "r²SCAN": 0.395, "PBEsol": 0.359}, "spin_in_its_sphere_in_HSE06": {"s": 0.007, "p": 0.349}, "isotropic_a_MHz": {"HSE06": -31.9, "DD-PBE0": -28.4, "r²SCAN": -49.5, "PBEsol": -12.2}, "core's_part_of_a_in_HSE06_MHz": 60.8, "axial_b_MHz": {"HSE06": -75.2, "DD-PBE0": -74.3, "r²SCAN": -70.0, "PBEsol": -60.9}, "principal_values_in_HSE06_MHz": [-182, 44.9, 41.6], "axis_of_b_in_HSE06": "-0.12 0.82 0.56", "quadrupole_coupling_eQVzz/h_MHz": {"HSE06": 16.1, "DD-PBE0": 16.0, "r²SCAN": 15.5, "PBEsol": 14.2}, "η_in_HSE06": 0.9}, {"nucleus": "¹⁷O", "count": 1, "place_Å": "0.28 -2.56 -1.50", "from_the_nearest_atom_with_the_most_spin_Å": 2.99, "neighbours": "3 Hf at 2.12 to 2.21 Å and 1 Mg at 2.16 Å", "spin_on_each_atom": {"HSE06": 0.019, "DD-PBE0": 0.021, "r²SCAN": 0.031, "PBEsol": 0.04}, "spin_in_its_sphere_in_HSE06": {"s": 0.001, "p": 0.017}, "isotropic_a_MHz": {"HSE06": -3.21, "DD-PBE0": -3.31, "r²SCAN": -6.0, "PBEsol": -4.39}, "core's_part_of_a_in_HSE06_MHz": 2.71, "axial_b_MHz": {"HSE06": -3.6, "DD-PBE0": -3.89, "r²SCAN": -5.58, "PBEsol": -6.51}, "principal_values_in_HSE06_MHz": [-10.4, 0.42, 0.37], "axis_of_b_in_HSE06": "-0.22 0.93 0.29", "quadrupole_coupling_eQVzz/h_MHz": {"HSE06": 1.22, "DD-PBE0": 1.21, "r²SCAN": 1.26, "PBEsol": 1.22}, "η_in_HSE06": 0.54}, {"nucleus": "¹⁷⁷Hf", "count": 1, "place_Å": "1.65 1.50 -2.92", "from_the_nearest_atom_with_the_most_spin_Å": 2.3, "neighbours": "7 O at 2.04 to 2.30 Å", "spin_on_each_atom": {"HSE06": -0.005, "DD-PBE0": -0.005, "r²SCAN": -0.006, "PBEsol": -0.006}, "spin_in_its_sphere_in_HSE06": {"d": -0.005}, "isotropic_a_MHz": {"HSE06": -6.54, "DD-PBE0": -6.34, "r²SCAN": -7.59, "PBEsol": -6.45}, "axial_b_MHz": {"HSE06": -0.44, "DD-PBE0": -0.42, "r²SCAN": -0.48, "PBEsol": -0.36}, "principal_values_in_HSE06_MHz": [-7.41, -6.15, -6.06], "axis_of_b_in_HSE06": "-0.02 0.74 -0.68"}, {"nucleus": "¹⁷⁷Hf", "count": 1, "place_Å": "-0.90 -1.33 -2.85", "from_the_nearest_atom_with_the_most_spin_Å": 3.25, "neighbours": "7 O at 2.04 to 2.50 Å", "spin_on_each_atom": {"HSE06": 0.005, "DD-PBE0": 0.005, "r²SCAN": 0.004, "PBEsol": 0.005}, "spin_in_its_sphere_in_HSE06": {"p": 0.001, "d": 0.002}, "isotropic_a_MHz": {"HSE06": 0.41, "DD-PBE0": 0.11, "r²SCAN": -1.74, "PBEsol": -1.54}, "axial_b_MHz": {"HSE06": 2.17, "DD-PBE0": 2.21, "r²SCAN": 2.18, "PBEsol": 2.28}, "principal_values_in_HSE06_MHz": [4.75, -1.86, -1.66], "axis_of_b_in_HSE06": "0.16 0.62 0.77"}, {"nucleus": "¹⁷⁷Hf", "count": 1, "place_Å": "1.72 -3.57 -2.69", "from_the_nearest_atom_with_the_most_spin_Å": 4.14, "neighbours": "7 O at 2.06 to 2.28 Å", "spin_on_each_atom": {"HSE06": 0.0, "DD-PBE0": 0.0, "r²SCAN": 0.0, "PBEsol": 0.001}, "isotropic_a_MHz": {"HSE06": 1.37, "DD-PBE0": 1.47, "r²SCAN": 1.36, "PBEsol": 0.91}, "axial_b_MHz": {"HSE06": 0.41, "DD-PBE0": 0.46, "r²SCAN": 0.69, "PBEsol": 0.96}, "principal_values_in_HSE06_MHz": [2.2, 0.98, 0.94], "axis_of_b_in_HSE06": "0.84 -0.23 -0.50"}], "agreement_between_methods": {"about": "Each is against HSE06. The overlap is 1 − Σ|s − s′|/Σ(|s| + |s′|) over all atoms, and is 1 where their spins are the same. The counts and the mean are over the shells above that have a principal value of 5 MHz or more in HSE06, and the mean is of the changes' sizes, in the principal value whose axis lies nearest to that of HSE06's largest. DD-PBE0 has nearly HSE06's share of exact exchange in this host, so their agreement is little test.", "DD-PBE0": {"overlap_of_the_atoms'_spins": 0.99, "shells_with_the_same_sign_of_a": "4 of 4", "same_strongest_shell": true, "mean_change_in_the_largest_principal_value_percent": 4}, "r²SCAN": {"overlap_of_the_atoms'_spins": 0.93, "shells_with_the_same_sign_of_a": "4 of 4", "same_strongest_shell": true, "mean_change_in_the_largest_principal_value_percent": 22}, "PBEsol": {"overlap_of_the_atoms'_spins": 0.85, "shells_with_the_same_sign_of_a": "4 of 4", "same_strongest_shell": true, "mean_change_in_the_largest_principal_value_percent": 31}}, "host_crystal": {"space_group": "Pca2_1", "primitive_cell_Å": ["0.0000 5.0301 0.0000", "0.0000 0.0000 5.0588", "5.2461 0.0000 0.0000"], "supercell_matrix": [[-2, 1, -1], [1, -2, -1], [-1, -2, 1]], "nearest_image_Å": 12.4}, "run_times": ["a rough start in PBEsol or PBEsol+U, an HSE06 relaxation, and the couplings in HSE06 and then in the three other methods, in VASP (144 atoms): 8,598 s on 16 vCPUs (AMD EPYC)."]}